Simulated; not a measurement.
{"formula": "CuCrTe4", "space_group": "C2/m", "property": "magnetic ground state among collinear orders", "method": {"name": "r²SCAN+rVV10", "program": "dft", "known_error": "On metals of V to Ni other than oxides and halides in our tests, it told rightly whether a magnet has a net moment or is an antiferromagnet in 82 of 96, made strong magnets' net moments 14% too large on average, and gave moments to 13 of 22 that have no magnetic order. Its competing phases and elements may have used any of our builds. Put on one zero, their energies agreed within 0.13 meV per atom in nine of ten, but about one magnetic run in fifty ended in another state."}, "notes": ["The moments are spins alone, and a site's is that within a sphere whose radius is about 0.4 of its atom's shortest bond.", "A label such as Te1 counts that element's sites, in the structure's order.", "The values with spin–orbit coupling rest on a further run, with no atom moved and the spins started along c. All the others leave it out.", "Plain r²SCAN's moments in the antiferromagnetic metals that we tested were about right where the measured ones are large, but 1 to 2 μB too high where those are about 2 μB or less. Plain r²SCAN also gives moments, small or large, to many metals that have no magnetic order."], "caution": "Some of these results are doubtful; see the notes after them.", "values": {"magnetic_order": "antiferromagnetic", "kind_of_order_is_decided_in_this_method": true, "net_moment_μB_per_formula_unit": 0.0, "site_moments_μB": {"Cr": [3.06, -3.06], "Te1": [0.09, -0.09], "Te2": [0.07, -0.07]}, "with_spin_orbit": {"sizes_of_spin_moments_μB": {"Cr": 3.07}}, "without_it_on_the_same_k_points": {"sizes_of_spin_moments_μB": {"Cr": 3.06}}, "list_of_orders": [{"order": "the ground state's order (spins opposed in none of the Cr–Cr pairs at 3.99 Å, none at 6.61 Å, all at 6.89 Å and all at 7.14 Å)", "energy_meV_per_magnetic_atom": -21}, {"order": "spins opposed in none of the Cr–Cr pairs at 3.99 Å, all at 6.61 Å, none at 6.89 Å and all at 7.14 Å", "energy_meV_per_magnetic_atom": -19.2}, {"order": "spins opposed in none of the Cr–Cr pairs at 3.99 Å, all at 6.61 Å, all at 6.89 Å and none at 7.14 Å", "energy_meV_per_magnetic_atom": -16.2}, {"order": "parallel spins", "energy_meV_per_magnetic_atom": 0}, {"order": "spins opposed in all of the Cr–Cr pairs at 3.99 Å, half at 6.61 Å, half at 6.89 Å and none at 7.14 Å", "energy_meV_per_magnetic_atom": 29}]}, "structure": {"cell": {"a": 12.622, "b": 3.995, "c": 7.118, "beta": 121.53}, "sites": [["Cu", "2a", 0, 0, 0], ["Cr", "2d", 0, 0.5, 0.5], ["Te", "4i", 0.1152, 0, 0.4137], ["Te", "4i", 0.3526, 0, 0.0557]], "relaxed_in": "r²SCAN+rVV10", "starting_structure": "a calculated one from the Alexandria database"}, "ground_state": {"method": "r²SCAN+rVV10", "program": "dft", "energy_above_hull_meV_per_atom": 54}, "notes_on_the_results": {"notes": ["By their coarse meshes of k-points, the list's energies can be several meV off.", "Another structure of this formula, one built by analogy with a form of AuCrTe₄, in space group P2/m, lies 29 meV per atom below the crystal.", "Spins are parallel out to 6.62 Å, and opposed in all of the Cr–Cr pairs at 6.89 Å and in all at 7.12 Å. The spins form alternating (001) layers, 6.1 Å apart.", "This is the lowest state found from six collinear starts. The list's distances and energies, per Cr, are from rougher runs with fewer k-points, on the structure relaxed from parallel spins. With the two compared states relaxed and with the full k-points, this state lies 23 meV per Cr below parallel spins. The list leaves out further states, from +38 up."]}}